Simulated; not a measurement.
{"formula": "MnCN2", "space_group": "R-3m", "property": "electronic permittivity and Born charges", "method": {"name": "HSE06 perturbation theory, with the ions held, on the structure from r²SCAN, in its magnetic order", "program": "dft", "known_error": "In our tests of HSE06 on 15 magnetic insulators, beside four in which it gave no value or didn't finish, the electronic permittivity was typically 6% from the measured one, and no crystal's mean error was much over 10%, except in two compounds of Eu, whose values were 20 and 51% too high."}, "notes": ["The indices and the reflectance, at normal incidence, hold well below the gap and above the vibrations, and the polarisability is by Clausius and Mossotti's relation. A single permittivity is a mean over directions, and the single index and the reflectance follow from the mean electronic permittivity. The principal indices are listed lowest first, and the birefringence is their spread.", "Tensors have x along a and y in the plane of a and b, and a Born tensor is that of the atom at its site's listed position, with a row for each direction of the field.", "The structure's stability wasn't tested in HSE06.", "The remaining notes are on the crystal's structure and ground state.", "A real form can lie above another if it is made at high pressure or temperature. DFT can also misrank two forms, as r²SCAN puts rutile above anatase, and hcp Co above bcc.", "r²SCAN can choose the wrong magnetic order, or give one to a crystal that really has none."], "caution": "The crystal's structure or ground state is in some doubt; see the notes after the results.", "values": {"electronic_permittivity": 4.39, "refractive_index": 2.1, "principal_refractive_indices": [1.819, 1.819, 2.559], "birefringence": 0.74, "reflectance_below_the_gap": 0.125, "electronic_polarisability_Å3_per_formula_unit": 5.77, "electronic_permittivity_tensor": [[3.31, 0, 0], [0, 3.31, 0], [0, 0, 6.55]], "born_charges_e": [{"site": "Mn", "mean": 2.64, "tensor": [[2.39, 0, 0], [0, 2.39, 0], [0, 0, 3.13]]}, {"site": "C", "mean": 1.75, "tensor": [[-0.05, 0, 0], [0, -0.05, 0], [0, 0, 5.37]]}, {"site": "N", "mean": -2.2, "tensor": [[-1.17, 0, 0], [0, -1.17, 0], [0, 0, -4.25]]}]}, "structure": {"cell": {"a": 3.325, "c": 14.279}, "sites": [["Mn", "3a", 0, 0, 0], ["C", "3b", 0, 0, 0.5], ["N", "6c", 0, 0, 0.4139]], "relaxed_in": "r²SCAN", "starting_structure": "a measured one from the Crystallography Open Database"}, "ground_state": {"method": "r²SCAN", "program": "dft", "energy_above_hull_meV_per_atom": 6, "magnetic_order": "antiferromagnetic"}, "notes_on_the_results": {"notes": ["The remaining notes are on the crystal's structure and ground state.", "The crystal lies 6 meV per atom above another structure of this formula, one from our own calculations in space group P6_3/mmc.", "Without a U, the gap in r²SCAN of a compound with moments on an open d shell can be several times too narrow."]}, "run_times": {"this_property": ["HSE06 single point (8 atoms, 64 k-points, spin-polarised): 11 s on 16 vCPUs (AMD EPYC).", "HSE06 DFPT permittivity and Born charges with their ground state (8 atoms, 64 k-points, 256-point k-mesh for the field's response in a reduced basis, 1,152-point k-mesh for the sum of the electric susceptibility, 4×4×4 k-mesh for the exact exchange in that response, spin-polarised): 44 min on 32 vCPUs (Intel Xeon).", "Together these used 23 vCPU-hours."]}}